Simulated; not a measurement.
{"formula": "TiSnS2", "space_group": "P3m1", "property": "band gap", "method": {"name": "HSE06, without phonons or spin–orbit coupling", "program": "dft", "known_error": "In our tests HSE06 closed several narrow gaps, of up to 0.3 eV, and an optical one of 0.75 eV. A zero can also be false where the real crystal has a lower symmetry."}, "notes": ["The calculation keeps the crystal's symmetry, so it could miss a gap that needs orbitals or charges to order, or atoms to pair."], "caution": "The crystal's structure or ground state is in some doubt; see the notes after the results.", "values": {"band_gap_eV": 0.0, "band_gap_with_spin_orbit_eV": null}, "structure": {"cell": {"a": 3.373, "c": 8.369}, "sites": [["Ti", "1a", 0, 0, 0], ["Sn", "1b", "1/3", "2/3", 0.4932], ["S", "1b", "1/3", "2/3", 0.1741], ["S", "1c", "2/3", "1/3", 0.8281]], "relaxed_in": "r²SCAN+rVV10", "starting_structure": "a calculated one from the Alexandria database"}, "ground_state": {"method": "r²SCAN+rVV10", "program": "dft", "energy_above_hull_meV_per_atom": 53, "band_gap_eV": 0.0, "band_gap_with_spin_orbit_eV": 0.0, "magnetic_order": "none"}, "notes_on_the_results": {"notes": ["HSE06 with spin–orbit coupling wasn't run, since so plain a metal would have no gap with it either.", "The remaining notes are on the crystal's structure and ground state.", "Another structure of this formula, one from Alexandria in space group R-3m, lies 22 meV per atom below the crystal."]}, "run_times": {"this_property": ["HSE06 single point with band energies (4 atoms, 243 k-points, bands at 9 k-points): 36 s on 16 vCPUs (Intel Xeon).", "HSE06 single point (4 atoms, 243 k-points): 11 s on 16 vCPUs (AMD EPYC).", "Together these used 13 vCPU-minutes."]}}